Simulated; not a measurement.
{"material": "amorphous In₅₄Ga₁₉Al₁₄Sn₁₃ oxide", "family": "amorphous oxide semiconductors", "design": {"base": "In", "second": "Al", "second_percent": 14, "third": "Sn", "third_percent": 13, "fourth": "Ga", "fourth_percent": 19}, "nominal_atomic_percent": {"Al": 5.46, "Ga": 7.41, "In": 21.05, "O": 61.01, "Sn": 5.07}, "method": "One cell of this glass, which learned potentials quenched from the melt and DFT then relaxed. One cell's values scatter about the glass's. Springs kept the hot anions from pairing. So fast a quench leaves more disorder than a real glass has, and the composition may really crystallise or unmix. VASP then calculated the cells in r²SCAN+rVV10 at one k-point, without spin. A cell counts as relaxed if no force is over 0.15 eV/Å. A learned potential proposes how the ions follow a strain or a field, and directions in which it slides are pinned. That can leave one cell's modulus a fifth too high. The moduli are Voigt's averages, an upper bound. Neighbours are counted within 1.32 times the cation's usual distance to its three nearest anions, and their means are over the cations. The mean bond length averages each kind of bond's median. The formation energy is from the elements' crystals and molecules, whose runs had their own cutoff and k-meshes, with no correction. The electrons' responses are plain r²SCAN's. ε∞ is from our DFT code, by perturbation theory on a 3×3×3 mesh, with the cells as VASP had relaxed them. The ions' part of κ is VASP's, with Born charges from a finite field at one k-point. The spectrum is VASP's, of independent electrons on a 3×3×3 mesh, with the empty bands raised by HSE06's shift. Tauc's line is fitted where α is 30,000 to 200,000 per cm, and no gap is given where it ends well below the cells' lowest transitions. The index is at 633 nm, from our DFT code's ε∞, with that spectrum's dispersion.", "check_against_measurements": {"summary": "Against measurements on dense films and bulk glasses of oxides and oxynitrides, this method's mean error, and its root-mean-square error in a change, were: density 1% low and 5% (45 cases); Young's modulus 18% low and 21% (29 cases); index 1% high and 3% (34 cases); dielectric constant κ 3% low and 37% (76 cases); Tauc gap 13% low and 23% (31 cases, and 1 with no value). Over amorphous materials of all sorts, they were 1% high and 2% for 50 bond lengths, and 1% high and 13% for 53 coordination numbers. No formation energy or thermal conductivity was compared. Those cases had ε∞ from VASP's finite field at one k-point, so the index and κ with our DFT code's ε∞ haven't been compared with measurements.", "properties": {"density": {"bar": "met", "least_change_taken_as_resolved": "12%"}, "Young's modulus": {"bar": "missed, with an error in a change of 21% (23% among films), against a bar of 11% and 64% for predicting no change", "least_change_taken_as_resolved": "26%"}, "refractive index": {"bar": "missed, with an error in a change of 4.1% among films, against a bar of 3.5% and 19% for predicting no change", "least_change_taken_as_resolved": "7%"}, "dielectric constant κ": {"bar": "missed, with an error in a change of 37% (45% among films), against a bar of 15% and 90% for predicting no change", "least_change_taken_as_resolved": "57%"}, "mean bond length": {"bar": "missed, with an error in a change of 2.7% among films, against a bar of 2% and 22% for predicting no change", "least_change_taken_as_resolved": "4%"}, "mean coordination number": {"bar": "missed, with an error in a change of 13% (15% among films), against a bar of 10% and 69% for predicting no change", "least_change_taken_as_resolved": "17%"}}}, "atoms_in_the_cell": {"Al": 5, "Ga": 8, "In": 21, "O": 61, "Sn": 5}, "density_g_per_cm3": 6.294, "youngs_modulus_gpa": 125.642, "mean_coordination": 5.462, "mean_bond_length_angstrom": 2.07, "formation_energy_ev_per_atom": -2.023, "static_dielectric_constant": 13.975, "refractive_index": 2.073, "bulk_modulus_gpa": 123.666, "shear_modulus_gpa": 47.21, "electronic_dielectric_constant": 4.112, "hse06_gap_between_levels_at_gamma_ev": 2.75, "failures": [], "structure_from_the_learned_potential": {"cubic_cell_side_angstrom": 10.737, "positions_angstrom": {"Al": [[1.377, 7.3, 4.591], [10.106, 8.101, 0.681], [8.886, 2.268, 5.549], [10.296, 1.656, 9.486], [3.586, 3.888, 2.401]], "Ga": [[9.187, 5.908, 3.096], [4.229, 0.112, 5.196], [10.669, 4.828, 0.528], [8.697, 9.405, 9.362], [7.546, 6.318, 9.892], [0.81, 2.593, 6.613], [2.245, 6.829, 1.397], [5.611, 5.622, 7.225]], "In": [[5.529, 5.97, 1.445], [10.736, 10.092, 6.623], [0.742, 4.106, 3.895], [5.19, 3.267, 9.637], [9.057, 0.863, 1.545], [2.367, 4.603, 8.619], [10.275, 9.476, 3.296], [7.196, 8.704, 1.909], [6.853, 4.154, 4.147], [4.281, 6.319, 4.431], [3.898, 9.115, 2.582], [7.885, 3.625, 0.681], [5.103, 9.114, 10.098], [8.88, 4.2, 8.156], [3.149, 7.914, 7.485], [3.377, 0.788, 8.003], [2.283, 2.34, 0.195], [8.571, 7.046, 6.253], [3.571, 3.341, 5.407], [5.295, 1.266, 2.012], [6.07, 8.892, 7.032]], "O": [[0.634, 9.071, 1.616], [0.51, 6.6, 0.776], [7.648, 2.18, 4.306], [6.344, 4.956, 10.562], [8.267, 10.171, 3.062], [4.112, 9.692, 6.643], [2.034, 3.961, 6.714], [1.948, 6.605, 8.816], [0.152, 6.134, 4.106], [7.596, 5.079, 2.264], [3.165, 8.331, 0.695], [9.099, 0.489, 8.81], [2.822, 0.396, 1.4], [0.952, 0.847, 10.201], [7.958, 2.693, 6.968], [1.301, 0.88, 7.169], [9.098, 7.632, 2.249], [8.811, 9.683, 0.546], [4.136, 1.587, 6.234], [9.633, 2.354, 0.246], [8.222, 5.68, 4.734], [1.88, 3.042, 2.13], [5.399, 7.606, 2.9], [3.121, 2.61, 9.074], [4.371, 2.897, 0.885], [4.954, 7.765, 8.517], [7.356, 2.908, 9.402], [1.637, 2.295, 4.765], [9.364, 8.692, 7.627], [0.285, 8.685, 4.965], [4.487, 4.814, 8.386], [6.486, 7.538, 0.264], [5.137, 4.689, 3.061], [2.821, 4.695, 3.937], [3.257, 9.989, 9.409], [7.569, 8.736, 5.462], [3.99, 2.217, 3.383], [7.205, 1.857, 1.556], [2.87, 10.313, 4.014], [5.598, 10.621, 3.945], [10.196, 3.374, 5.483], [10.004, 5.954, 7.411], [9.066, 4.982, 10.222], [9.333, 0.529, 5.548], [1.275, 8.72, 7.437], [5.457, 7.042, 6.061], [2.67, 6.914, 5.711], [0.273, 8.842, 9.932], [7.347, 5.912, 7.977], [5.345, 1.222, 8.99], [3.416, 5.424, 1.273], [5.383, 4.459, 5.7], [6.601, 0.248, 6.587], [0.028, 0.755, 2.859], [10.11, 4.428, 2.254], [10.51, 2.872, 8.239], [9.019, 7.513, 9.932], [2.508, 7.48, 3.172], [5.494, 9.985, 1.284], [6.898, 9.704, 8.935], [1.243, 4.07, 10.315]], "Sn": [[7.45, 10.715, 4.818], [2.019, 1.229, 3.135], [7.201, 1.208, 8.256], [1.808, 9.84, 0.076], [0.137, 7.43, 8.477]]}}, "structure_relaxed_by_dft": {"cubic_cell_side_angstrom": 10.723, "positions_angstrom": {"Al": [[1.377, 7.294, 4.604], [10.09, 8.083, 0.687], [8.865, 2.269, 5.531], [10.285, 1.653, 9.473], [3.582, 3.882, 2.398]], "Ga": [[9.167, 5.899, 3.087], [4.234, 0.122, 5.194], [10.631, 4.79, 0.526], [8.697, 9.389, 9.355], [7.53, 6.31, 9.868], [0.804, 2.586, 6.605], [2.227, 6.815, 1.4], [5.596, 5.649, 7.213]], "In": [[5.52, 5.967, 1.434], [10.704, 10.078, 6.636], [0.739, 4.108, 3.907], [5.171, 3.262, 9.61], [9.055, 0.867, 1.546], [2.352, 4.597, 8.606], [10.265, 9.452, 3.296], [7.187, 8.701, 1.905], [6.834, 4.145, 4.124], [4.272, 6.32, 4.418], [3.899, 9.107, 2.584], [7.853, 3.612, 0.664], [5.103, 9.098, 10.08], [8.863, 4.198, 8.121], [3.145, 7.915, 7.494], [3.365, 0.778, 7.991], [2.285, 2.331, 0.198], [8.604, 7.041, 6.218], [3.579, 3.354, 5.41], [5.289, 1.263, 2.007], [6.078, 8.882, 7.012]], "O": [[0.648, 9.039, 1.62], [0.484, 6.574, 0.783], [7.625, 2.171, 4.291], [6.31, 4.948, 10.527], [8.263, 10.166, 3.052], [4.11, 9.684, 6.645], [2.023, 3.971, 6.695], [1.952, 6.6, 8.838], [0.141, 6.139, 4.112], [7.576, 5.077, 2.234], [3.171, 8.312, 0.698], [9.099, 0.487, 8.786], [2.827, 0.387, 1.407], [0.951, 0.84, 10.192], [7.934, 2.683, 6.95], [1.292, 0.872, 7.174], [9.083, 7.628, 2.248], [8.807, 9.676, 0.552], [4.128, 1.599, 6.235], [9.625, 2.36, 0.247], [8.197, 5.668, 4.722], [1.88, 3.034, 2.134], [5.405, 7.604, 2.898], [3.113, 2.605, 9.053], [4.37, 2.891, 0.885], [4.971, 7.74, 8.499], [7.337, 2.893, 9.383], [1.629, 2.285, 4.771], [9.342, 8.669, 7.619], [0.269, 8.669, 4.979], [4.468, 4.808, 8.357], [6.483, 7.537, 0.258], [5.126, 4.685, 3.049], [2.815, 4.691, 3.931], [3.247, 9.95, 9.386], [7.592, 8.73, 5.449], [3.995, 2.21, 3.386], [7.197, 1.844, 1.546], [2.86, 10.296, 4.02], [5.592, 10.593, 3.927], [10.166, 3.386, 5.483], [10.007, 5.938, 7.396], [9.041, 4.969, 10.192], [9.32, 0.535, 5.544], [1.264, 8.702, 7.431], [5.452, 7.064, 6.025], [2.669, 6.902, 5.724], [0.268, 8.835, 9.924], [7.345, 5.923, 7.949], [5.326, 1.207, 8.972], [3.406, 5.41, 1.276], [5.385, 4.471, 5.691], [6.585, 0.249, 6.561], [0.037, 0.741, 2.848], [10.09, 4.402, 2.271], [10.495, 2.877, 8.233], [9.016, 7.501, 9.933], [2.51, 7.472, 3.183], [5.493, 9.976, 1.274], [6.894, 9.705, 8.922], [1.242, 4.054, 10.306]], "Sn": [[7.447, 10.697, 4.8], [2.012, 1.224, 3.141], [7.184, 1.192, 8.244], [1.809, 9.819, 0.081], [0.14, 7.409, 8.481]]}}, "run_times": ["r²SCAN response to a field in our DFT code, 4 runs (100 atoms): 25 to 34 s each on one H100."]}